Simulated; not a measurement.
{"formula": "Ti11Au4Zn9", "space_group": "Cmmm", "property": "electric field gradients and quadrupole couplings", "method": {"name": "r²SCAN", "program": "dft", "known_error": "These runs use the DFT code's usual PAW data, as the ground state did."}, "notes": ["The gradients are for atoms at rest. Vzz is the tensor's principal value of largest size. A coupling is the size of eQVzz/h, for the isotope's tabulated quadrupole moment Q (Stone, IAEA, INDC(NDS)-0833, 2021). A site's number counts its element's sites in the structure's order.", "Spin–orbit coupling is left out, which can move the gradients at and beside Au. In our tests it moved some heavy elements' by next to nothing, and Bi's in Bi₂Se₃ by over half.", "The gradients are those of the magnetic state, whose order, uneven filling of the orbitals or slight distortion can give a site a gradient or an asymmetry that the structure's symmetry forbids. Where it makes a site's atoms differ, the largest is given. An NQR line leaves out the hyperfine field of that order, which would split it.", "The remaining notes are on the crystal's structure and ground state.", "r²SCAN can give a metal moments that are too large, or that the real one lacks, and can choose the wrong order."], "caution": "Some of these results are doubtful; see the notes after them.", "values": {"sites": {"Ti1": {"Vzz_1e21_V_per_m2": -1.56, "asymmetry": 0.81, "isotope": "49Ti", "quadrupole_coupling_size_MHz": 9.33, "highest_NQR_line_MHz": 1.86}, "Ti2": {"Vzz_1e21_V_per_m2": 2.56, "asymmetry": 0.94, "isotope": "49Ti", "quadrupole_coupling_size_MHz": 15.3, "highest_NQR_line_MHz": 2.97}, "Ti3": {"Vzz_1e21_V_per_m2": 1.76, "asymmetry": 0.35, "isotope": "49Ti", "quadrupole_coupling_size_MHz": 10.5, "highest_NQR_line_MHz": 2.23}, "Ti4": {"Vzz_1e21_V_per_m2": -4.37, "asymmetry": 0.96, "isotope": "49Ti", "quadrupole_coupling_size_MHz": 26.1, "highest_NQR_line_MHz": 5.04}, "Ti5": {"Vzz_1e21_V_per_m2": 0.62, "asymmetry": 0.34, "isotope": "49Ti", "quadrupole_coupling_size_MHz": 3.7, "highest_NQR_line_MHz": 0.783}, "Au": {"Vzz_1e21_V_per_m2": -16.5, "asymmetry": 0.11, "Vzz_axis": "at 33° to its shortest bond (to Ti)", "isotope": "197Au", "quadrupole_coupling_size_MHz": 218, "highest_NQR_line_MHz": 109}, "Zn1": {"Vzz_1e21_V_per_m2": -7.24, "asymmetry": 0.98, "isotope": "67Zn", "quadrupole_coupling_size_MHz": 21.4, "highest_NQR_line_MHz": 5.67}, "Zn2": {"Vzz_1e21_V_per_m2": -2.07, "asymmetry": 0.88, "isotope": "67Zn", "quadrupole_coupling_size_MHz": 6.11, "highest_NQR_line_MHz": 1.65}, "Zn3": {"Vzz_1e21_V_per_m2": -3.7, "asymmetry": 0.2, "isotope": "67Zn", "quadrupole_coupling_size_MHz": 10.9, "highest_NQR_line_MHz": 3.24}}}, "structure": {"cell": {"a": 12.777, "b": 20.536, "c": 2.933}, "sites": [["Ti", "2a", 0, 0, 0], ["Ti", "4g", 0.2232, 0, 0], ["Ti", "4i", 0, 0.1823, 0], ["Ti", "4i", 0, 0.3686, 0], ["Ti", "8p", 0.2215, 0.1829, 0], ["Au", "8q", 0.1687, 0.408, 0.5], ["Zn", "2c", 0.5, 0, 0.5], ["Zn", "8q", 0.1056, 0.2748, 0.5], ["Zn", "8q", 0.11, 0.0909, 0.5]], "relaxed_in": "r²SCAN", "starting_structure": "a calculated one from the Alexandria database"}, "ground_state": {"method": "r²SCAN", "program": "dft", "energy_above_hull_meV_per_atom": 63, "magnetic_order": "ferrimagnetic", "kind_of_order_is_decided_in_this_method": false}, "notes_on_the_results": {"notes": ["Among the atoms of Au, Vzz lies along 2 different directions.", "By Löwdin's projections in the DFT code, Au's d orbitals hold 9.57 electrons, and dxy + dx²−y² − (dxz + dyz)/2 − dz² is +0.05, with z along the axis of Vzz. These counts move charge from anions to cations, so they compare only between sites with like neighbours, and to about 0.03 electron. A positive imbalance makes Vzz more positive, but uneven p orbitals, which aren't counted, often outweigh it.", "The gradient at Au is less sure than the known error says. Those of linear gold(I) were 11 to 38% too small, and those of square-planar gold(III) up to 1.9 mm/s off, most of all where the measured one is near zero.", "At Ti1, Ti2, Ti3, Ti4, Ti5, Zn1, Zn2 and Zn3, a coarser mesh of k-points may change the gradient by up to a quarter, or by 0.04 × 10²¹ V/m² where it is small.", "Where the asymmetry is near 1, Vzz's sign and axis say little.", "The remaining notes are on the crystal's structure and ground state.", "The magnetic order is undecided, since the lowest states are too close to rank with confidence."]}, "run_times": {"this_property": ["r²SCAN single point with electric field gradients (24 atoms, 512 k-points, spin-polarised): 6.2 min on 16 vCPUs (Intel Xeon).", "r²SCAN single point with electric field gradients on a coarser k-mesh as a check (24 atoms, 240 k-points, spin-polarised): 1.8 min on 16 vCPUs (Intel Xeon).", "r²SCAN single point (24 atoms, 240 k-points, spin-polarised): 3.6 min on 16 vCPUs (Intel Xeon).", "Together these used 3.1 vCPU-hours."]}}